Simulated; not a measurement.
{"formula": "Sc2MnRh5B2", "space_group": "P4/mbm", "property": "surface energy and work function", "of": {"face": "(1 1 0)", "termination": "half a plane of Mn, with ScRh2 at 0.98 Å beneath it as cut"}, "method": {"name": "r²SCAN on a slab", "program": "dft", "known_error": "In our r²SCAN tests on four faces of Fe and Ni, work functions were 0.25 to 1.0 eV too low, and Fe's mean surface energy matched measurement; other magnets' are untested."}, "notes": ["The slab was started in the crystal's magnetic order, and no other was tried at the face.", "The surface stress is rough: in our test on one face of a metal, it went from 0.8 to 1.9 N/m with the mesh and the thickness.", "The moments are sizes, for each element's outermost atoms, however deep those lie. Each is within a sphere whose radius is about 0.4 of its atom's shortest bond, so a change in that bond at the face changes the value by that alone.", "The cut leaves half of one plane on each side, and a face that ends in a whole plane can have very different values.", "The cut breaks 19.9 Mn–Rh (2.63 Å), 19.9 Sc–Rh (2.84 Å), 10.0 Rh–Rh (3.03 Å) and 5.0 Sc–B (2.63 Å) bonds per nm², for the two new faces together.", "The slab is bare and stoichiometric. A learned potential (PET-OMat) chose its cut and starting positions, from which r²SCAN relaxed it. A reconstruction may have been missed, and no other thickness was tried.", "The remaining notes are on the crystal's structure and ground state.", "r²SCAN can give a metal moments that are too large, or that the real one lacks, and can choose the wrong order."], "caution": "The crystal's structure or ground state is in some doubt; see the notes after the results.", "values": {"surface_energy_J_per_m2": 2.15, "work_function_eV": 3.92, "tensile_surface_stress_averaged_over_directions_N_per_m": 2.2, "outer_atoms_move_out_from_slab_middle_A": {"Mn": -0.01}, "moment_within_spheres_of_topmost_atoms_μB": {"Mn": 4.22}, "their_moment_within_spheres_in_the_crystal_μB": {"Mn": 3.89}}, "structure": {"cell": {"a": 9.33, "c": 3.046}, "sites": [["Sc", "4g", 0.1757, 0.6757, 0], ["Mn", "2a", 0, 0, 0], ["Rh", "2c", 0, 0.5, 0.5], ["Rh", "8j", 0.0707, 0.2189, 0.5], ["B", "4g", 0.3752, 0.8752, 0]], "relaxed_in": "r²SCAN", "starting_structure": "a measured one from the Crystallography Open Database", "slab": {"atoms": 40, "thickness_A": 13.2, "surface_cell": {"a": 3.05, "b": 13.19, "gamma": 90.0}}}, "ground_state": {"method": "r²SCAN", "program": "dft", "energy_above_hull_meV_per_atom": 0, "magnetic_order": "ferromagnetic", "kind_of_order_is_decided_in_this_method": false}, "notes_on_the_results": {"notes": ["Another cut of this face gives 2.17 J/m², as the mean of its two sides.", "The remaining notes are on the crystal's structure and ground state.", "The magnetic order is undecided, since the lowest states are too close to rank with confidence."]}, "run_times": {"this_property": ["The learned potential PET-OMat, first guess at the structure, which DFT may not use (20 atoms): 10 s on 4 vCPUs (AMD EPYC).", "The learned potential PET-OMat, screening and relaxations of candidate slabs, 5 runs: from 31 s (at most 96 atoms, 1 face) to 1.7 min (at most 96 atoms, 7 faces) on 16 vCPUs, summing to 5.0 min.", "r²SCAN relaxation in a fixed cell, 6 runs (spin-polarised, cell with vacuum): from 98 s (40 atoms, 36 k-points, 4 steps) to 8.9 min (60 atoms, 24 k-points, 5 steps) on 16 vCPUs (AMD EPYC), summing to 26 min.", "r²SCAN single point, 9 runs (spin-polarised): from 45 s (20 atoms, 900 k-points) to 7.4 min (60 atoms, 54 k-points, cell with vacuum) on 16 vCPUs (AMD EPYC), summing to 29 min.", "Together these used 16 vCPU-hours.", "These runs were for 6 cuts of its faces together."]}}